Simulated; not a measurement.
{"formula": "YBiSe3", "space_group": "P2_1/m", "property": "band gap under pressure", "method": {"name": "r²SCAN+rVV10, from cells of slightly less and more volume with the shape and atoms relaxed, at 0 K", "program": "dft", "known_error": "In our tests of r²SCAN on nine mostly stiff crystals without moments, the gap's dE/d ln V was on average 1.0 eV from the measured one and its dE/dP 7 meV per GPa, though a soft crystal's error per GPa can be many times that."}, "notes": ["The slopes leave out spin–orbit coupling, which can change them.", "The remaining notes are on the crystal's structure and ground state.", "Without spin–orbit coupling, the gap in r²SCAN+rVV10 of a compound of Pb, Bi or Po can be far wider than the real one, as it is in PbTe and Bi₂Te₃.", "With spin–orbit coupling a gap in r²SCAN+rVV10 is usually too narrow, so it needn't be nearer the real one than the gap without."], "caution": "Some of these results are doubtful; see the notes after them.", "structure": {"cell": {"a": 7.117, "b": 4.118, "c": 10.389, "beta": 100.81}, "sites": [["Y", "2e", 0.235, 0.25, 0.4784], ["Bi", "2e", 0.3505, 0.25, 0.8555], ["Se", "2e", 0.5559, 0.25, 0.3531], ["Se", "2e", 0.748, 0.25, -0.0154], ["Se", "2e", 0.9761, 0.25, 0.6638]], "relaxed_in": "r²SCAN+rVV10", "starting_structure": "a calculated one from the Alexandria database"}, "values": {"gap_slope_with_pressure_meV_per_GPa": null, "gap_slope_with_log_volume_eV": null, "least_direct_gap_slope_with_log_volume_eV": -0.52, "hydrostatic_bulk_modulus_GPa": 32.6}, "ground_state": {"method": "r²SCAN+rVV10", "program": "dft", "energy_above_hull_meV_per_atom": 36, "band_gap_eV": 1.63, "band_gap_with_spin_orbit_eV": 0.85, "magnetic_order": "none"}, "notes_on_the_results": {"notes": ["With 2% less and more volume (steps of 0.02 in ln V), and the shape and atoms relaxed, the pressure changes by +0.71 and −0.60 GPa, which is a bulk modulus of 32.6 GPa. Each 1% of volume changes a by 0.34%, b by 0.20% and c by 0.55%, and the angles too.", "The r²SCAN+rVV10 gap changes by −38 meV when squeezed and by +14 meV when stretched. Those make no single slope, as the bottom of the conduction bands moves to another k-point when stretched. The squeezed side alone gives a dE/d ln V of 1.92 eV and the stretched side 0.71, and neither counts as a result.", "The least direct gap changes by +7 meV when squeezed and by −14 meV when stretched, so its dE/d ln V is −0.52 eV and its dE/dP is 16.1 meV per GPa. The two sides differ, so that slope is rough.", "A slope of under 1 eV in the volume is within the method's error, so even its sign is unsure."]}, "run_times": {"this_property": ["r²SCAN+rVV10 relaxation in a fixed cell, 7 runs (10 atoms, 144 k-points): from 18 s (3 steps) to 33 s (6 steps) on 16 vCPUs (AMD EPYC), summing to 3.1 min.", "r²SCAN+rVV10 single point with band energies, 3 runs (10 atoms, 36 k-points): from 9 s (bands at 50 k-points) to 10 s (bands at 51 k-points) on 16 vCPUs (AMD EPYC), summing to 28 s.", "Together these used 57 vCPU-minutes."]}}